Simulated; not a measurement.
{"title": "Si₃H₈(g) → SiH(SiH₃)₂* + H*, at the two atoms of one dimer (bare Ge and bare Ge) on Ge(001)-2×1", "sort": "dissociative adsorption", "process": "epitaxy on Ge from the vapour, or its doping, pretreatment or contamination", "equation": "Si₃H₈(g) → SiH(SiH₃)₂* + H*", "surface": "Ge(001)-2×1: rows of dimers, eight to a cell. It is clean. The site is the two atoms of one dimer (Ge and Ge), which are bare. In the equation, * marks a group on the surface.", "molecules": ["trisilane"], "series": [{"series": "dissociative adsorption, as the reaction changes (crystal: Ge; face: (001)-2×1; cover of the other sites: none; at the two atoms of one dimer (bare Ge and bare Ge))", "what_changes": "the reaction", "here": "Si₃H₈(g) → SiH(SiH₃)₂* + H*"}, {"series": "dissociative adsorption, as the crystal changes (reaction: Si₃H₈(g) → SiH(SiH₃)₂* + H*; face: (001)-2×1; cover of the other sites: none; site: the two atoms of one dimer)", "what_changes": "the crystal", "here": "Ge, at the two atoms of one dimer (bare Ge and bare Ge)"}, {"series": "dissociative adsorption, as the face changes (reaction: Si₃H₈(g) → SiH(SiH₃)₂* + H*; crystal: Ge; cover of the other sites: none)", "what_changes": "the face", "here": "(001)-2×1, at the two atoms of one dimer (bare Ge and bare Ge)"}, {"series": "dissociative adsorption, as the cover of the other sites changes (reaction: Si₃H₈(g) → SiH(SiH₃)₂* + H*; crystal: Ge; face: (001)-2×1; at the two atoms of one dimer (bare Ge and bare Ge))", "what_changes": "the cover of the other sites", "here": "none"}, {"series": "dissociative adsorption, as the site changes (reaction: Si₃H₈(g) → SiH(SiH₃)₂* + H*; crystal: Ge; face: (001)-2×1; cover of the other sites: none)", "what_changes": "the site", "here": "at the two atoms of one dimer (bare Ge and bare Ge)"}, {"series": "dissociative adsorption, as the site's atoms change (reaction: Si₃H₈(g) → SiH(SiH₃)₂* + H*; crystal: Ge; face: (001)-2×1; cover of the other sites: none; site: the two atoms of one dimer)", "what_changes": "the site's atoms", "here": "at the two atoms of one dimer (bare Ge and bare Ge)"}], "method": {"slab": "The slab has 7 atomic layers, and was built at the bulk's r²SCAN+rVV10 lattice constants. Its lowest two layers are held, as is the underside's ending of H. The top's reconstruction and cover were chosen, and weren't tested against others. For this record DFT relaxed all but the 64 held atoms of the slab's 144 (Ge₁₁₂H₃₂), in a periodic cell of 16.00 by 16.00 Å at 90° (2.56 nm²) that is 27.5 Å high.", "dft": "Plane-wave PAW DFT in our DFT code, with a cutoff of 510 eV (around which the plane waves fade out), the single k-point (0.25, 0.25), Gaussian smearing of 0.02 eV and a dipole correction. Each gas is one molecule in a box, at the same cutoff. Structures were converged on r²SCAN+rVV10's own forces, to 0.03 eV/Å unless a doubt says otherwise, by our optimiser, in which a learned potential only chooses the next point. Each energy is then a single point with a search for lower electronic states, magnetic ones included. The values in HSE06-D3(BJ), rev-vdW-DF2 and RPBE are such single points on r²SCAN+rVV10's structures, and not those methods' own minima or saddles. RPBE has no dispersion term, so can put a state that dispersion binds, as it does a large adsorbed molecule, far too high.", "search": "Paths were searched with the potential PET-MAD (PET-MAD-S 1.6, learned from r²SCAN without spin), with D3(BJ) added. From 2 choices of reacting atoms it relaxed 242 poses with the bonds half made, tried to climb from 44 of them to saddles, and drove the bonds from 20 other starts, and found 9 paths, repeats included. Some of those tries were on this slab with its other bare atoms of group IV capped by H, since the potential can let them catch the fragments. A saddle from there was only a first guess on the bare slab. 3 of the lowest paths were then tried in DFT. The record gives one that runs downhill from the gas if there is one, and otherwise the lowest, preferring those without side reactions. Each saddle has a negative curvature in DFT, and was followed down on both sides. A lower path, or another reaction altogether, may exist. Any barrier between the gas and the path's start wasn't searched for in DFT.", "zero_point_terms": "They are harmonic, from the vibrations of 17 atoms at and around the reacting bonds, with all the others held. Each is for r²SCAN+rVV10's own states, and needn't suit a method whose value is between others.", "warnings": "The optimiser's points go through the program's interface for dynamics, which can warn of a trajectory's energy whenever the search jumps to an unrelated structure. A real change of electronic state at a given structure shows against its single point, and is then listed as a doubt."}, "known_errors": ["This sort of step missed our check against measurements. Against 3 measured activation energies of hydrides' and HCl's sticking on Si(001) and Ge(001), with zero-point terms added and the lowest of our mechanisms for each, r²SCAN+rVV10 was off by 0.33 eV on average (98% of their mean size), and too low in each. On the same structures the error was 0.26 eV (77%) in HSE06-D3(BJ), 0.21 eV (62%) in rev-vdW-DF2, 0.19 eV (57%) in RPBE. An apparent activation energy of sticking is only a rough measure of the saddle's energy from the gas.", "In 94 random steps of this kind, a second search with two to four times the tries found a path more than 0.1 eV lower, or one with no barrier, in 6, where barriers averaged 1.0 eV. Six slower ones hadn't ended, and neither search can find a mechanism that wasn't among its routes.", "On our structures, mostly of non-metals, VASP's single points repeated 133 of r²SCAN+rVV10's barriers to 0.008 eV on average (1% of their mean size), and 159 reaction energies to 0.012 eV (1%). A finer k-mesh moved such values by under 0.01 eV on average (under 1%), and by 0.17 eV at most.", "Energies are electronic ones, extrapolated to no smearing, with no zero-point, thermal or entropy terms and no spin–orbit coupling. They hold for this slab and coverage, and the slab's size wasn't varied for this case."], "reacting_bonds": {"site_and_mechanism": "SiH(SiH₃)₂ goes to a surface Ge atom and H to the other", "bonds_to_form": ["Si145–Ge12", "H154–Ge11"], "bonds_to_break": ["Si145–H154"]}, "outcome": "One saddle was found on the path.", "values": [{"quantity": "barrier", "definition": "The energy of the saddle less that of the adsorbed complex. The path itself starts 0.20 eV above the latter, and no barrier between those two was calculated.", "eV": {"r²SCAN+rVV10": 0.47, "HSE06-D3(BJ)": 0.64, "rev-vdW-DF2": 0.55, "RPBE": 0.27}, "agreement": "The slab's 3 methods with dispersion span 0.17 eV, or 36% of r²SCAN+rVV10's value.", "zero_point_term_to_add_eV": {"r²SCAN+rVV10": -0.05}}, {"quantity": "saddle's energy from the gas", "definition": "The energy of the saddle less that of the reactants apart. It's negative where the saddle lies below the gas's level.", "eV": {"r²SCAN+rVV10": -0.28, "HSE06-D3(BJ)": -0.42, "rev-vdW-DF2": -0.09, "RPBE": 0.75}, "agreement": "The slab's 3 methods with dispersion agree on the sign, and span 0.33 eV, or 118% of r²SCAN+rVV10's value. RPBE, without dispersion, has the opposite sign to r²SCAN+rVV10.", "zero_point_term_to_add_eV": {"r²SCAN+rVV10": -0.04}}, {"quantity": "reverse barrier", "definition": "The energy of the saddle less that of the path's end.", "eV": {"r²SCAN+rVV10": 1.77, "HSE06-D3(BJ)": 1.89, "rev-vdW-DF2": 1.56, "RPBE": 1.44}, "agreement": "The slab's 3 methods with dispersion span 0.33 eV, or 19% of r²SCAN+rVV10's value.", "zero_point_term_to_add_eV": {"r²SCAN+rVV10": -0.04}}, {"quantity": "largest rise", "definition": "Each method's own largest rise from one state to a later one, between the reactants and the products, among the states that it calculated. In r²SCAN+rVV10 it's from the adsorbed complex to the saddle.", "eV": {"r²SCAN+rVV10": 0.47, "HSE06-D3(BJ)": 0.64, "rev-vdW-DF2": 0.55, "RPBE": 0.75}, "agreement": "The slab's 3 methods with dispersion span 0.17 eV, or 36% of r²SCAN+rVV10's value.", "zero_point_term_to_add_eV": {"r²SCAN+rVV10": -0.05}}, {"quantity": "adsorption energy", "definition": "The energy of the adsorbed complex less that of the reactants apart. It's negative where the gas binds, before it reacts. Only places near the reacting sites were searched.", "eV": {"r²SCAN+rVV10": -0.75, "HSE06-D3(BJ)": -1.07, "rev-vdW-DF2": -0.63, "RPBE": 0.49}, "agreement": "The slab's 3 methods with dispersion agree on the sign, and span 0.44 eV, or 59% of r²SCAN+rVV10's value. RPBE, without dispersion, has the opposite sign to r²SCAN+rVV10.", "zero_point_term_to_add_eV": {"r²SCAN+rVV10": 0.01}}, {"quantity": "reaction energy", "definition": "The energy of the path's end less that of the reactants apart. It's negative where the step releases energy. The product is the minimum in which this path ends, and may not be the lowest.", "eV": {"r²SCAN+rVV10": -2.05, "HSE06-D3(BJ)": -2.31, "rev-vdW-DF2": -1.65, "RPBE": -0.69}, "agreement": "The slab's 3 methods with dispersion agree on the sign, and span 0.66 eV, or 32% of r²SCAN+rVV10's value. RPBE, without dispersion, has the same sign as r²SCAN+rVV10.", "zero_point_term_to_add_eV": {"r²SCAN+rVV10": 0.0}}], "rate_constants": {"about": "log₁₀ of rates in s⁻¹ over one saddle at one site, by harmonic transition-state theory. Each takes its method's energies, and r²SCAN+rVV10's quantum vibrations of the atoms that the zero-point terms cover, with those under 50 cm⁻¹ raised to that. The spread is that of the methods with dispersion. It isn't the whole error, since tunnelling, other paths, anharmonic motion and the other atoms' entropy are left out. None is given where a barrier is too low for the theory, or from a molecule that the method binds by under 3kT. They haven't been checked against measurements, and aren't rates of growth or etching.", "tables": [{"of": "From the gas over the saddle. It's for a free site and an ideal gas at 1 Torr, and holds while adsorbed molecules mostly desorb again. None is given where they would mostly fill the site.", "rates": [{"celsius": 300, "log10_per_second": {"r²SCAN+rVV10": 2.2, "HSE06-D3(BJ)": 3.4, "rev-vdW-DF2": 0.5, "RPBE": -6.9}, "spread_in_decades": 2.9}, {"celsius": 400, "log10_per_second": {"r²SCAN+rVV10": 1.9, "HSE06-D3(BJ)": 2.9, "rev-vdW-DF2": 0.4, "RPBE": -5.9}, "spread_in_decades": 2.5}, {"celsius": 500, "log10_per_second": {"r²SCAN+rVV10": 1.6, "HSE06-D3(BJ)": 2.6, "rev-vdW-DF2": 0.3, "RPBE": -5.1}, "spread_in_decades": 2.3}]}, {"of": "From the adsorbed complex over the saddle. The molecule can desorb instead, so this doesn't rank gases by how readily they react.", "rates": [{"celsius": 300, "log10_per_second": {"r²SCAN+rVV10": 8.3, "HSE06-D3(BJ)": 6.8, "rev-vdW-DF2": 7.6, "RPBE": null}, "spread_in_decades": 1.5}, {"celsius": 400, "log10_per_second": {"r²SCAN+rVV10": 8.9, "HSE06-D3(BJ)": 7.6, "rev-vdW-DF2": 8.3, "RPBE": null}, "spread_in_decades": 1.3}, {"celsius": 500, "log10_per_second": {"r²SCAN+rVV10": 9.3, "HSE06-D3(BJ)": 8.1, "rev-vdW-DF2": 8.8, "RPBE": null}, "spread_in_decades": 1.2}]}, {"of": "Backwards from the path's end over the saddle.", "rates": [{"celsius": 300, "log10_per_second": {"r²SCAN+rVV10": -2.6, "HSE06-D3(BJ)": -3.6, "rev-vdW-DF2": -0.8, "RPBE": 0.3}, "spread_in_decades": 2.8}, {"celsius": 400, "log10_per_second": {"r²SCAN+rVV10": -0.3, "HSE06-D3(BJ)": -1.2, "rev-vdW-DF2": 1.2, "RPBE": 2.1}, "spread_in_decades": 2.4}, {"celsius": 500, "log10_per_second": {"r²SCAN+rVV10": 1.4, "HSE06-D3(BJ)": 0.6, "rev-vdW-DF2": 2.7, "RPBE": 3.5}, "spread_in_decades": 2.1}]}]}, "notes": ["HSE06-D3(BJ)'s values are less sure, since the program warned of the path's end (dispersion reference change)."], "states": {"about": "All of these are r²SCAN+rVV10's, unless a key names another method. An atom's number is its place in the cell, and a bonded neighbour is any atom within about 1.3 times the sum of the covalent radii, which at a saddle can be a mere contact. Energies count from the surface before the step, with any arriving gas far away. An imaginary wavenumber is from DFT's curvature along a direction that the optimiser's model gave, so its size is a lower limit. Stiff vibrations are the harmonic ones above 1300 cm⁻¹, of the atoms around the reacting bonds alone. Bader's charges are left out where their basins were doubtful, and on a slab with covalent bonds between like atoms, where their signs can mislead. Löwdin's are on another scale, and are too positive by the electrons that their orbitals miss, as their mean shows. A slab's gap and edges are those of the whole thin slab at its k-points, surface states and underside included, so they aren't the material's own. Those points omit Γ, so they can overstate even the slab's gap, and serve only to compare states. Where a molecule has no bound empty level, its LUMO is a state of its box. The dipole is the whole cell's, and is positive where its positive end is on top.", "in_order": [{"state": "the surface before the step", "is": "a minimum", "bonded_neighbours_Å": {"Ge11": "Ge27 2.44, Ge23 2.44, Ge12 2.53", "Ge12": "Ge24 2.53, Ge28 2.53, Ge11 2.53"}, "loewdin_charges_e": {"Ge11": 0.2, "Ge12": -0.09, "mean of all atoms": 0.03}, "gap_eV": {"r²SCAN+rVV10": 0.72, "HSE06-D3(BJ)": 1.07}, "band_edges_from_the_vacuum_eV": {"r²SCAN+rVV10": {"highest_filled": -5.14, "lowest_empty": -4.41}, "HSE06-D3(BJ)": {"highest_filled": -5.23, "lowest_empty": -4.15}}, "dipole_e_Å": -0.1}, {"state": "the arriving gas", "is": "a molecule of Si₃H₈", "lengths_Å": {"Si145–H154": 1.49}, "stiff_vibrations_per_cm": [2191, 2198, 2209, 2213, 2217, 2218, 2220, 2222], "bonded_neighbours_Å": {"Si145": "H155 1.49, H154 1.49, Si146 2.34, Si150 2.34", "H154": "Si145 1.49"}, "loewdin_charges_e": {"Si145": 0.24, "H154": -0.06, "mean of all atoms": 0.05}, "homo_lumo_gap_eV": {"r²SCAN+rVV10": 6.35, "HSE06-D3(BJ)": 6.88}}, {"state": "the adsorbed complex", "is": "a minimum off the path, the lowest that was found with the gas whole, which may lie at another site", "energy_eV": -0.75, "lengths_Å": {"Si145–H154": 1.62, "H154–Ge11": 1.85, "Si145–Ge11": 3.05}, "stiff_vibrations_per_cm": [1480, 2189, 2191, 2211, 2215, 2218, 2223, 2224], "bonded_neighbours_Å": {"Ge11": "H154 1.85, Ge23 2.47, Ge27 2.47, Ge12 2.60", "Si145": "H155 1.48, H154 1.62, Si150 2.34, Si146 2.35", "H154": "Si145 1.62, Ge11 1.85"}, "loewdin_charges_e": {"Ge11": 0.17, "Si145": 0.27, "H154": -0.07, "mean of all atoms": 0.03}, "gap_eV": {"r²SCAN+rVV10": 0.71, "HSE06-D3(BJ)": 1.06}, "dipole_e_Å": 0.13}, {"state": "the path's start", "is": "a minimum", "energy_eV": -0.55, "lengths_Å": {"Si145–Ge12": 3.59, "H154–Ge11": 1.92, "Si145–H154": 1.55}}, {"state": "the saddle", "is": "a saddle", "energy_eV": -0.28, "lengths_Å": {"Si145–Ge12": 2.8, "H154–Ge11": 1.72, "Si145–H154": 1.72}, "angles_deg": {"H154–Si145–Ge12": 75, "Si145–H154–Ge11": 129}, "imaginary_wavenumber_per_cm": 154, "stiff_vibrations_per_cm": [1463, 1873, 2096, 2165, 2191, 2194, 2215, 2223], "bonded_neighbours_Å": {"Ge11": "H154 1.72, Ge23 2.46, Ge27 2.47, Ge12 2.51", "Ge12": "Ge24 2.46, Ge28 2.48, Ge11 2.51, Si145 2.80", "Si145": "H155 1.50, H154 1.72, Si150 2.33, Si146 2.33, Ge12 2.80", "H154": "Ge11 1.72, Si145 1.72"}, "loewdin_charges_e": {"Ge11": 0.14, "Ge12": -0.14, "Si145": 0.28, "H154": -0.06, "mean of all atoms": 0.03}, "gap_eV": {"r²SCAN+rVV10": 0.78, "HSE06-D3(BJ)": 1.13}, "dipole_e_Å": 0.05}, {"state": "the path's end", "is": "a minimum", "energy_eV": -2.05, "lengths_Å": {"Si145–Ge12": 2.39, "H154–Ge11": 1.54, "Si145–H154": 4.03}, "stiff_vibrations_per_cm": [1871, 2035, 2096, 2180, 2198, 2207, 2214, 2220], "bonded_neighbours_Å": {"Ge11": "H154 1.54, Ge23 2.46, Ge27 2.46, Ge12 2.51", "Ge12": "Si145 2.39, Ge24 2.46, Ge28 2.47, Ge11 2.51", "Si145": "H155 1.49, Si146 2.34, Si150 2.34, Ge12 2.39", "H154": "Ge11 1.54"}, "loewdin_charges_e": {"Ge11": 0.09, "Ge12": -0.01, "Si145": 0.13, "H154": -0.02, "mean of all atoms": 0.03}, "gap_eV": {"r²SCAN+rVV10": 0.78, "HSE06-D3(BJ)": 1.13}, "dipole_e_Å": 0.16}]}, "structures": {"about": "Positions in Å of the reacting groups and the atoms that hold them, with the vacuum along +z. The slab is periodic in its plane, so two bonded atoms may be printed a cell apart. The minima and saddles are r²SCAN+rVV10's.", "the path's start": "Ge11 8.95 8.00 15.01; Ge12 11.42 8.00 15.70; Ge23 8.10 5.87 14.11; Ge24 11.91 6.12 14.11; Ge27 8.10 10.13 14.11; Ge28 11.91 9.89 14.11; Si145 8.84 7.96 18.20; Si146 10.12 6.03 18.61; H147 10.86 5.55 17.41; H148 11.10 6.43 19.65; H149 9.25 4.95 19.14; Si150 10.07 9.92 18.64; H151 10.80 10.43 17.45; H152 9.18 10.98 19.17; H153 11.06 9.54 19.68; H154 8.22 7.97 16.78; H155 7.60 7.94 19.03", "the saddle": "Ge11 8.83 7.97 15.05; Ge12 11.32 7.94 15.44; Ge23 8.09 5.85 14.07; Ge24 11.90 6.05 13.98; Ge27 8.09 10.15 14.14; Ge28 11.93 9.94 14.10; Si145 10.01 7.56 17.90; Si146 11.48 5.75 18.10; H147 11.53 4.84 16.88; H148 12.85 6.31 18.23; H149 11.16 4.83 19.23; Si150 11.19 9.48 18.49; H151 10.90 10.60 17.54; H152 10.86 9.96 19.86; H153 12.63 9.14 18.40; H154 8.75 7.82 16.76; H155 8.85 7.30 18.81", "the path's end": "Ge11 8.67 7.98 15.28; Ge12 11.18 7.95 15.31; Ge23 8.11 5.89 14.11; Ge24 11.86 6.02 13.96; Ge27 8.12 10.09 14.13; Ge28 11.91 9.97 14.09; Si145 12.18 7.54 17.44; Si146 12.73 5.27 17.52; H147 11.62 4.40 16.93; H148 13.93 5.00 16.68; H149 12.95 4.72 18.89; Si150 14.22 8.68 17.67; H151 14.10 10.06 17.14; H152 14.68 8.73 19.08; H153 15.25 7.97 16.86; H154 8.24 7.97 16.76; H155 11.28 7.89 18.58"}, "run_times": ["relaxations with the learned potential PET-MAD and D3(BJ) (144 atoms): 27 s on 8 vCPUs (AMD EPYC).", "r²SCAN+rVV10 relaxation in our DFT code, with the learned potential PET-MAD choosing the steps, 5 runs (144 to 155 atoms): 70 to 162 s each on 16 vCPUs (AMD EPYC).", "r²SCAN+rVV10 single point in our DFT code, with a search for lower electronic states, 8 runs (144 to 155 atoms): 153 to 710 s each on 16 vCPUs (AMD EPYC, AMD EPYC 9755, Intel Xeon).", "search for the step's paths with the learned potential PET-MAD and D3(BJ), 2 runs (155 to 169 atoms): 4,074 to 4,270 s each on 16 vCPUs (AMD EPYC).", "r²SCAN+rVV10 relaxation of a molecule in our DFT code, with the learned potential PET-MAD choosing the steps (11 atoms): 22 s on 8 vCPUs (AMD EPYC).", "r²SCAN+rVV10 single point of a molecule in our DFT code, with a search for lower electronic states (11 atoms): 31 s on 8 vCPUs (AMD EPYC).", "r²SCAN+rVV10 search for saddles and their ends in our DFT code, with the learned potential PET-MAD choosing the steps (155 atoms): 4,846 s on 16 vCPUs (Intel Xeon).", "rev-vdW-DF2 single point of a molecule in our DFT code, with a search for lower electronic states (11 atoms): 13 s on 8 vCPUs (AMD EPYC).", "RPBE single point of a molecule in our DFT code, with a search for lower electronic states (11 atoms): 8 s on 8 vCPUs (AMD EPYC).", "HSE06-D3(BJ) single point of a molecule in our DFT code, with a search for lower electronic states (11 atoms): 28 s on 8 vCPUs (AMD EPYC).", "rev-vdW-DF2 single point in our DFT code, with a search for lower electronic states (144 atoms): 159 s on 16 vCPUs (AMD EPYC).", "RPBE single point in our DFT code, with a search for lower electronic states (144 atoms): 130 s on 16 vCPUs (AMD EPYC).", "HSE06-D3(BJ) single point in our DFT code, with a search for lower electronic states (144 atoms): 44 s on one H200.", "rev-vdW-DF2 single points on 3 structures in our DFT code, with a search for lower electronic states (155 atoms): 511 s on 16 vCPUs (AMD EPYC).", "RPBE single points on 3 structures in our DFT code, with a search for lower electronic states (155 atoms): 556 s on 16 vCPUs (AMD EPYC).", "a run of our DFT code that needed more memory (155 atoms): 979 s on 16 vCPUs (Intel Xeon).", "HSE06-D3(BJ) single points on 3 structures in our DFT code, with a search for lower electronic states (155 atoms): 3,201 s on 32 vCPUs (Intel Xeon).", "r²SCAN+rVV10 force constants by finite differences in our DFT code, 4 runs (144 to 155 atoms): 1,263 to 6,295 s each on 16 vCPUs (AMD EPYC, Intel Xeon).", "r²SCAN+rVV10 force constants by finite differences in our DFT code (11 atoms): 328 s on 8 vCPUs (AMD EPYC)."]}